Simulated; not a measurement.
{"material": "amorphous Al₀.₇Si₀.₃O₁.₆₅ on InAlAs₂", "family": "amorphous insulators on silicon, germanium and other cubic channels", "design": {"channel": "InAlAs2", "host": "Al", "guest": "Si", "share": 0.3, "nitrogen": 0}, "what": "one periodic stack of amorphous Al₀.₇Si₀.₃O₁.₆₅ and InAlAs₂(001), with two interfaces", "formula": "Al68In24As40O116Si19", "method": "A stack is periodic, with two abrupt interfaces on InAlAs₂(001), and has no native oxide, interlayer, hydrogen or fixed charge. Both of the channel's faces end in Al and In. The insulator has just enough extra anions to take the electrons of the faces' cut bonds. The channel is an unstrained, ordered cell of eight atoms, and not a random alloy. The insulator was melted and quenched between the faces by the learned potential PET-MAD, with every mass set to 25 u, under restraints that keep the channel whole, its back bonds free of anions, the anions apart and the film unpolarised. Then r²SCAN relaxed it for up to about eight steps at one k-point, with the channel's inner planes held, and lined up the two sides by the potentials at their atoms. The insulator's edges are medians over 6 cells of the glass alone, which PET-MAD quenched and r²SCAN relaxed. They are from PBE0 with 1/ε∞ of exact exchange, in one snapshot of PET-MAD's zero-point and 300 K vibrations. The channel's edges are HSE06's at r²SCAN's lattice, with the valence edge raised as spin–orbit coupling raises r²SCAN's. The code is our DFT code, but for the channel's lattice and spin–orbit shift and the glass's ε∞, which are VASP's.", "check_against_measurements": {"summary": "This method failed its check, against internal photoemission from one group on 12 channels and photoemission from seven groups on silicon. Between channels, a change in the insulator's conduction edge over the channel's valence edge was 0.68 eV off (root mean square), where 0.5 was allowed and predicting no change gives 0.70. A change of insulator was 0.69 eV off for electrons, against 0.64, and 0.87 for holes, against 0.92. Without silica, both were about twice as far off as predicting no change. Against internal photoemission, the conduction edges of insulators other than silica lay 0.5 eV too low on silicon, on average, and 0.5 eV too high on germanium. Barriers for holes were 0.7 eV too high on average, and Al₂O₃'s and HfO₂'s on silicon 0.9 to 2.3 eV too high. Nine of the alloy channels weren't compared, SiGe among them. The channel's gap, which the barrier for electrons subtracts, is unchecked, as are the density, the permittivity and the bonds.", "properties": {}}, "caveats": ["The potential feels no long-range field, and it sets where the ions near the interface end up, and so the interface's dipole. Melting eight pairs again in r²SCAN moved their mean barriers by up to 0.7 eV, and the standard errors leave that out.", "A stack has a gap if r²SCAN gives it over 0.3 eV at its one k-point. The others are averaged in, and the mean is unsound if they are the majority.", "By our own rule, a cell is partly crystallised if its cations' strongest Bragg peak is over half a perfect crystal's. Glassy ones have 0.15 to 0.4 of it, and some lie between.", "The hybrid's gaps of these glasses can miss those of real films by about 2 eV either way. Silica's is 9.9 eV against a measured 8.9 (Afanas'ev and Stesmans, 2000)."], "against_photoemission": "This very pair wasn't compared. In the check's Al₂O₃ on InAlAs₂, the insulator's conduction edge over the channel's valence edge is 0.50 eV below one group's measured value, and the barrier for holes is 1.56 eV above what follows from that group's gap of the insulator. This design may miss by another amount.", "this_stack": {"electron_barrier_ev": 2.567, "hole_barrier_ev": 3.94, "r2scan_gap_at_one_k_point_ev": 1.864}, "mean_of_all_stacks": {"electron_barrier_ev": 2.9, "hole_barrier_ev": 3.607, "percent_with_a_gap": 100.0}, "partly_crystallised": false, "strongest_bragg_peak_of_the_cations": 0.132, "mean_atom_of_the_channel_faces": {"bonds_to_insulator_anions": 2.188, "bonds_to_insulator_cations": 0.312, "bonds_along_the_face": 0.0, "share_with_under_four_bonds": 0.0}, "largest_force_left_ev_angstrom": 0.073, "quench_ps": 13.8, "structure_from_learned_potential": {"lattice_angstrom": [[11.771, 0.0, 0.0], [0.0, 11.771, 0.0], [0.0, 0.0, 32.202]], "sites_fractional": [["Al", 0.0473, 0.0208, 0.4581], ["In", 0.2559, 0.2618, 0.438], ["Al", 0.9861, 0.54, 0.4557], ["In", 0.2391, 0.7221, 0.4541], ["Al", 0.5028, 0.0121, 0.4713], ["In", 0.7212, 0.223, 0.4514], ["Al", 0.5267, 0.4774, 0.4533], ["In", 0.7359, 0.775, 0.4706], ["As", 0.0979, 0.3934, 0.4116], ["As", 0.3996, 0.1245, 0.4065], ["As", 0.1246, 0.8723, 0.4104], ["As", 0.402, 0.6205, 0.4142], ["As", 0.6199, 0.3623, 0.4012], ["As", 0.8963, 0.1234, 0.4154], ["As", 0.6046, 0.8839, 0.4173], ["As", 0.8699, 0.6568, 0.4113], ["Al", 0.9973, 0.2524, 0.366], ["In", 0.256, 0.003, 0.3649], ["Al", 0.0011, 0.7553, 0.3651], ["In", 0.2539, 0.5053, 0.3663], ["Al", 0.4976, 0.2464, 0.3604], ["In", 0.7504, 0.9974, 0.3686], ["Al", 0.5035, 0.7555, 0.3672], ["In", 0.7568, 0.5082, 0.3658], ["As", 0.1142, 0.125, 0.3198], ["As", 0.3858, 0.375, 0.3198], ["As", 0.1142, 0.625, 0.3198], ["As", 0.3858, 0.875, 0.3198], ["As", 0.6142, 0.125, 0.3198], ["As", 0.8858, 0.375, 0.3198], ["As", 0.6142, 0.625, 0.3198], ["As", 0.8858, 0.875, 0.3198], ["Al", 0.0, 0.0, 0.2741], ["In", 0.25, 0.25, 0.2741], ["Al", 0.0, 0.5, 0.2741], ["In", 0.25, 0.75, 0.2741], ["Al", 0.5, 0.0, 0.2741], ["In", 0.75, 0.25, 0.2741], ["Al", 0.5, 0.5, 0.2741], ["In", 0.75, 0.75, 0.2741], ["As", 0.1142, 0.375, 0.2285], ["As", 0.3858, 0.125, 0.2285], ["As", 0.1142, 0.875, 0.2285], ["As", 0.3858, 0.625, 0.2285], ["As", 0.6142, 0.375, 0.2285], ["As", 0.8858, 0.125, 0.2285], ["As", 0.6142, 0.875, 0.2285], ["As", 0.8858, 0.625, 0.2285], ["Al", 0.0, 0.25, 0.1828], ["In", 0.25, 0.0, 0.1828], ["Al", 0.0, 0.75, 0.1828], ["In", 0.25, 0.5, 0.1828], ["Al", 0.5, 0.25, 0.1828], ["In", 0.75, 0.0, 0.1828], ["Al", 0.5, 0.75, 0.1828], ["In", 0.75, 0.5, 0.1828], ["As", 0.1142, 0.125, 0.1371], ["As", 0.3858, 0.375, 0.1371], ["As", 0.1142, 0.625, 0.1371], ["As", 0.3858, 0.875, 0.1371], ["As", 0.6142, 0.125, 0.1371], ["As", 0.8858, 0.375, 0.1371], ["As", 0.6142, 0.625, 0.1371], ["As", 0.8858, 0.875, 0.1371], ["Al", 0.0026, 0.0006, 0.0914], ["In", 0.2472, 0.2542, 0.091], ["Al", 0.0064, 0.5069, 0.0897], ["In", 0.2526, 0.7482, 0.0875], ["Al", 0.4977, 0.0029, 0.0911], ["In", 0.7486, 0.2518, 0.0931], ["Al", 0.4984, 0.5014, 0.0921], ["In", 0.7467, 0.7566, 0.0901], ["As", 0.1314, 0.3917, 0.0431], ["As", 0.3924, 0.1373, 0.0468], ["As", 0.1259, 0.8919, 0.0422], ["As", 0.3934, 0.6178, 0.0415], ["As", 0.6178, 0.3814, 0.0488], ["As", 0.882, 0.1244, 0.0487], ["As", 0.6105, 0.8837, 0.0443], ["As", 0.8992, 0.6451, 0.0456], ["Al", 0.9713, 0.2836, 0.0148], ["In", 0.2656, 0.0206, 0.9962], ["Al", 0.9832, 0.797, 0.9987], ["In", 0.3067, 0.4668, 0.9876], ["Al", 0.5205, 0.2515, 0.0003], ["In", 0.7403, 0.0171, 0.9987], ["Al", 0.5279, 0.7327, 0.9989], ["In", 0.7555, 0.5134, 0.0092], ["O", 0.7268, 0.2996, 0.5819], ["O", 0.1351, 0.1066, 0.7055], ["Al", 0.3876, 0.7794, 0.8411], ["O", 0.9723, 0.338, 0.8207], ["O", 0.3426, 0.1228, 0.8566], ["O", 0.0132, 0.7536, 0.5379], ["O", 0.0106, 0.5083, 0.9367], ["O", 0.4804, 0.7736, 0.9514], ["O", 0.8854, 0.5111, 0.4925], ["O", 0.7903, 0.9359, 0.7213], ["O", 0.5112, 0.0753, 0.6578], ["O", 0.6327, 0.7224, 0.5901], ["O", 0.6312, 0.7045, 0.8877], ["Al", 0.5744, 0.2793, 0.5911], ["Si", 0.9392, 0.4057, 0.6883], ["O", 0.5333, 0.785, 0.826], ["O", 0.8317, 0.7562, 0.9272], ["O", 0.3644, 0.0104, 0.4923], ["O", 0.5206, 0.1465, 0.7979], ["O", 0.2887, 0.2415, 0.657], ["O", 0.2432, 0.812, 0.9498], ["Al", 0.4336, 0.0732, 0.7631], ["O", 0.9094, 0.119, 0.737], ["Si", 0.308, 0.7681, 0.5621], ["Al", 0.2835, 0.1285, 0.6925], ["O", 0.1605, 0.5001, 0.8446], ["O", 0.1588, 0.6895, 0.8846], ["O", 0.1732, 0.6385, 0.7462], ["Al", 0.6944, 0.3785, 0.7354], ["O", 0.2221, 0.1347, 0.943], ["O", 0.7698, 0.3341, 0.506], ["Si", 0.6556, 0.7917, 0.8472], ["Al", 0.4083, 0.5749, 0.6078], ["O", 0.1075, 0.3555, 0.6113], ["O", 0.2909, 0.9756, 0.6952], ["Si", 0.3046, 0.6789, 0.7573], ["Al", 0.1879, 0.4461, 0.5828], ["O", 0.637, 0.1327, 0.8682], ["Al", 0.6457, 0.1561, 0.9248], ["O", 0.6251, 0.2468, 0.6441], ["Al", 0.822, 0.5864, 0.8347], ["O", 0.5536, 0.561, 0.8224], ["Al", 0.072, 0.6298, 0.8463], ["O", 0.0965, 0.6138, 0.48], ["Al", 0.6585, 0.8139, 0.6351], ["Si", 0.1042, 0.656, 0.5299], ["O", 0.5252, 0.3358, 0.8487], ["O", 0.5873, 0.9478, 0.5148], ["O", 0.5666, 0.691, 0.7491], ["Al", 0.0797, 0.1573, 0.9318], ["Al", 0.7439, 0.0519, 0.8446], ["O", 0.0105, 0.5193, 0.6925], ["O", 0.7219, 0.5326, 0.5495], ["O", 0.8757, 0.1202, 0.8531], ["Si", 0.8123, 0.2521, 0.5466], ["O", 0.7377, 0.0712, 0.7875], ["O", 0.222, 0.8699, 0.5734], ["Al", 0.4841, 0.3625, 0.9141], ["O", 0.4687, 0.1974, 0.9098], ["O", 0.758, 0.0339, 0.9325], ["Si", 0.3145, 0.374, 0.663], ["O", 0.1314, 0.0353, 0.8383], ["O", 0.8496, 0.3903, 0.7287], ["Al", 0.706, 0.6792, 0.9354], ["O", 0.1559, 0.0145, 0.6271], ["Al", 0.9259, 0.2603, 0.8639], ["O", 0.3016, 0.7736, 0.7951], ["O", 0.7744, 0.7325, 0.8267], ["O", 0.9085, 0.9368, 0.7912], ["O", 0.7758, 0.1287, 0.5305], ["Al", 0.6523, 0.1887, 0.7762], ["O", 0.3189, 0.2289, 0.5017], ["O", 0.9987, 0.9331, 0.672], ["O", 0.6589, 0.5125, 0.4739], ["O", 0.354, 0.7607, 0.7211], ["O", 0.2156, 0.083, 0.5516], ["Si", 0.6159, 0.6218, 0.5553], ["O", 0.9358, 0.6175, 0.8692], ["O", 0.1655, 0.1074, 0.4707], ["Al", 0.0055, 0.0398, 0.8671], ["O", 0.239, 0.5831, 0.9417], ["O", 0.6155, 0.7128, 0.5154], ["O", 0.4827, 0.5807, 0.6557], ["O", 0.3791, 0.6413, 0.8678], ["O", 0.4119, 0.1651, 0.7208], ["Al", 0.7187, 0.4275, 0.9058], ["O", 0.9514, 0.9433, 0.5787], ["Al", 0.4968, 0.1887, 0.8527], ["Al", 0.6376, 0.0806, 0.5311], ["O", 0.4586, 0.9301, 0.7502], ["Si", 0.3762, 0.3481, 0.5228], ["Si", 0.5487, 0.4647, 0.6606], ["O", 0.8142, 0.8448, 0.521], ["O", 0.3846, 0.5714, 0.7679], ["O", 0.3148, 0.4524, 0.6194], ["O", 0.3484, 0.421, 0.9002], ["Al", 0.9081, 0.8238, 0.8257], ["Si", 0.5101, 0.0311, 0.6117], ["Si", 0.2344, 0.1127, 0.8223], ["Si", 0.8422, 0.0124, 0.757], ["O", 0.309, 0.678, 0.5987], ["O", 0.8914, 0.9019, 0.9818], ["O", 0.9471, 0.7504, 0.7225], ["O", 0.8724, 0.3746, 0.6438], ["Al", 0.8759, 0.8445, 0.6906], ["O", 0.5633, 0.1255, 0.5769], ["O", 0.7129, 0.319, 0.7908], ["Si", 0.9423, 0.8748, 0.5357], ["O", 0.6088, 0.1459, 0.9789], ["Al", 0.5707, 0.8332, 0.5511], ["O", 0.5878, 0.1374, 0.4823], ["O", 0.6339, 0.237, 0.725], ["O", 0.651, 0.658, 0.9849], ["Al", 0.9987, 0.1579, 0.6966], ["O", 0.5683, 0.4971, 0.9096], ["Al", 0.3469, 0.1087, 0.9135], ["O", 0.1504, 0.8705, 0.7388], ["Al", 0.9867, 0.2798, 0.6142], ["Al", 0.8791, 0.9266, 0.9267], ["Al", 0.6218, 0.4166, 0.8196], ["O", 0.0846, 0.4278, 0.7665], ["O", 0.9373, 0.2654, 0.5629], ["O", 0.7323, 0.4767, 0.8527], ["O", 0.2948, 0.0428, 0.7823], ["Al", 0.1261, 0.367, 0.8159], ["O", 0.378, 0.0119, 0.5998], ["O", 0.056, 0.2114, 0.8823], ["O", 0.0011, 0.9502, 0.4996], ["O", 0.2503, 0.4429, 0.6984], ["O", 0.4728, 0.3167, 0.5551], ["O", 0.2688, 0.4149, 0.5392], ["O", 0.0409, 0.7211, 0.9541], ["O", 0.5612, 0.8205, 0.6735], ["O", 0.5965, 0.4311, 0.6144], ["O", 0.4264, 0.8109, 0.5462], ["O", 0.4396, 0.3498, 0.9708], ["O", 0.3661, 0.8805, 0.8772], ["Al", 0.5307, 0.2041, 0.6851], ["Al", 0.9272, 0.6272, 0.9255], ["Al", 0.3018, 0.9016, 0.7458], ["O", 0.2057, 0.2437, 0.8104], ["Al", 0.3767, 0.857, 0.9297], ["O", 0.869, 0.3774, 0.993], ["O", 0.5911, 0.923, 0.5987], ["Al", 0.0608, 0.756, 0.7537], ["O", 0.4928, 0.5677, 0.5624], ["Si", 0.7594, 0.4769, 0.5054], ["Si", 0.1712, 0.705, 0.9351], ["O", 0.5876, 0.4628, 0.7606], ["O", 0.0237, 0.3016, 0.6932], ["O", 0.7843, 0.5456, 0.9347], ["O", 0.9322, 0.9005, 0.872], ["O", 0.8776, 0.5452, 0.7891], ["O", 0.0036, 0.0304, 0.9236], ["O", 0.0231, 0.2613, 0.9636], ["Al", 0.0023, 0.0037, 0.6229], ["Al", 0.5213, 0.5986, 0.875], ["O", 0.3866, 0.9976, 0.9476], ["O", 0.2355, 0.7121, 0.5215], ["O", 0.7021, 0.9153, 0.8552], ["O", 0.0292, 0.7358, 0.8086], ["O", 0.6717, 0.4429, 0.6841], ["Al", 0.1385, 0.958, 0.6925], ["Al", 0.1341, 0.5011, 0.7223], ["Si", 0.2454, 0.9964, 0.5897], ["Al", 0.5058, 0.8051, 0.7208], ["Si", 0.2679, 0.0986, 0.5061], ["Al", 0.9434, 0.3833, 0.9446], ["O", 0.4243, 0.4053, 0.4803], ["O", 0.799, 0.8155, 0.6466], ["O", 0.4571, 0.365, 0.6762], ["O", 0.6442, 0.3093, 0.925], ["Al", 0.2709, 0.5394, 0.8866], ["O", 0.965, 0.1445, 0.64], ["Si", 0.5236, 0.5821, 0.7728], ["O", 0.1072, 0.5606, 0.5639], ["Al", 0.9329, 0.4182, 0.7763], ["Al", 0.7238, 0.3594, 0.6356], ["O", 0.8569, 0.3421, 0.902]]}, "structure_after_r2scan": {"lattice_angstrom": [[11.771, 0.0, 0.0], [0.0, 11.771, 0.0], [0.0, 0.0, 32.202]], "sites_fractional": [["Al", 0.0374, 0.0069, 0.4581], ["In", 0.2517, 0.2549, 0.4394], ["Al", 0.9764, 0.5282, 0.4559], ["In", 0.231, 0.7142, 0.4558], ["Al", 0.4952, 0.9988, 0.4708], ["In", 0.7119, 0.2123, 0.4515], ["Al", 0.5135, 0.464, 0.4551], ["In", 0.7287, 0.7629, 0.4715], ["As", 0.0936, 0.3846, 0.4129], ["As", 0.3955, 0.1197, 0.407], ["As", 0.1199, 0.8634, 0.4106], ["As", 0.3966, 0.6145, 0.4162], ["As", 0.6146, 0.357, 0.4024], ["As", 0.8904, 0.1179, 0.4162], ["As", 0.6008, 0.8748, 0.4175], ["As", 0.8645, 0.651, 0.412], ["Al", 0.9932, 0.2471, 0.3661], ["In", 0.2511, 0.9974, 0.3653], ["Al", 0.996, 0.7496, 0.365], ["In", 0.249, 0.5, 0.3671], ["Al", 0.4935, 0.2427, 0.3605], ["In", 0.7462, 0.9931, 0.3688], ["Al", 0.4991, 0.7496, 0.3673], ["In", 0.7521, 0.503, 0.3662], ["As", 0.1142, 0.125, 0.3198], ["As", 0.3858, 0.375, 0.3198], ["As", 0.1142, 0.625, 0.3198], ["As", 0.3858, 0.875, 0.3198], ["As", 0.6142, 0.125, 0.3198], ["As", 0.8858, 0.375, 0.3198], ["As", 0.6142, 0.625, 0.3198], ["As", 0.8858, 0.875, 0.3198], ["Al", 0.0, 0.0, 0.2741], ["In", 0.25, 0.25, 0.2741], ["Al", 0.0, 0.5, 0.2741], ["In", 0.25, 0.75, 0.2741], ["Al", 0.5, 0.0, 0.2741], ["In", 0.75, 0.25, 0.2741], ["Al", 0.5, 0.5, 0.2741], ["In", 0.75, 0.75, 0.2741], ["As", 0.1142, 0.375, 0.2285], ["As", 0.3858, 0.125, 0.2285], ["As", 0.1142, 0.875, 0.2285], ["As", 0.3858, 0.625, 0.2285], ["As", 0.6142, 0.375, 0.2285], ["As", 0.8858, 0.125, 0.2285], ["As", 0.6142, 0.875, 0.2285], ["As", 0.8858, 0.625, 0.2285], ["Al", 0.0, 0.25, 0.1828], ["In", 0.25, 0.0, 0.1828], ["Al", 0.0, 0.75, 0.1828], ["In", 0.25, 0.5, 0.1828], ["Al", 0.5, 0.25, 0.1828], ["In", 0.75, 0.0, 0.1828], ["Al", 0.5, 0.75, 0.1828], ["In", 0.75, 0.5, 0.1828], ["As", 0.1142, 0.125, 0.1371], ["As", 0.3858, 0.375, 0.1371], ["As", 0.1142, 0.625, 0.1371], ["As", 0.3858, 0.875, 0.1371], ["As", 0.6142, 0.125, 0.1371], ["As", 0.8858, 0.375, 0.1371], ["As", 0.6142, 0.625, 0.1371], ["As", 0.8858, 0.875, 0.1371], ["Al", 0.0027, 0.9984, 0.0915], ["In", 0.2471, 0.2533, 0.0917], ["Al", 0.0061, 0.5045, 0.0899], ["In", 0.2521, 0.7466, 0.0881], ["Al", 0.4974, 0.0014, 0.0912], ["In", 0.7488, 0.2505, 0.0931], ["Al", 0.4976, 0.5002, 0.0918], ["In", 0.7465, 0.7551, 0.0905], ["As", 0.1275, 0.3854, 0.0432], ["As", 0.3878, 0.1326, 0.0472], ["As", 0.1203, 0.8839, 0.0421], ["As", 0.3855, 0.6116, 0.0419], ["As", 0.6125, 0.3746, 0.0487], ["As", 0.878, 0.1176, 0.0489], ["As", 0.6058, 0.8767, 0.0449], ["As", 0.8945, 0.6386, 0.0462], ["Al", 0.9664, 0.2766, 0.0154], ["In", 0.2579, 0.015, 0.998], ["Al", 0.9758, 0.7867, 0.9989], ["In", 0.2992, 0.4566, 0.9882], ["Al", 0.5151, 0.2439, 0.0003], ["In", 0.7351, 0.009, 0.9998], ["Al", 0.5201, 0.7254, 0.0001], ["In", 0.7499, 0.5063, 0.0099], ["O", 0.7159, 0.28, 0.5832], ["O", 0.1205, 0.0882, 0.7077], ["Al", 0.3737, 0.7629, 0.8419], ["O", 0.9567, 0.32, 0.8213], ["O", 0.3282, 0.1064, 0.8574], ["O", 0.9998, 0.7388, 0.5394], ["O", 0.9975, 0.4963, 0.9366], ["O", 0.4714, 0.7642, 0.9525], ["O", 0.8736, 0.4968, 0.4919], ["O", 0.7773, 0.9178, 0.7218], ["O", 0.4969, 0.055, 0.6581], ["O", 0.6189, 0.7032, 0.5913], ["O", 0.6178, 0.6877, 0.8882], ["Al", 0.5633, 0.2591, 0.5916], ["Si", 0.9237, 0.3873, 0.6898], ["O", 0.5192, 0.7676, 0.8266], ["O", 0.8191, 0.7434, 0.9285], ["O", 0.3554, 0.9917, 0.4904], ["O", 0.5049, 0.1261, 0.7987], ["O", 0.2733, 0.2216, 0.6578], ["O", 0.2321, 0.794, 0.9498], ["Al", 0.4185, 0.0525, 0.7635], ["O", 0.8961, 0.1006, 0.7383], ["Si", 0.2961, 0.7488, 0.5646], ["Al", 0.2681, 0.1065, 0.692], ["O", 0.1449, 0.4807, 0.8455], ["O", 0.1448, 0.6704, 0.8847], ["O", 0.1577, 0.6183, 0.7473], ["Al", 0.6789, 0.3573, 0.7364], ["O", 0.2096, 0.1225, 0.9438], ["O", 0.7615, 0.3186, 0.508], ["Si", 0.6417, 0.7749, 0.8477], ["Al", 0.3998, 0.5512, 0.6071], ["O", 0.0942, 0.343, 0.6134], ["O", 0.2726, 0.9537, 0.6968], ["Si", 0.2892, 0.6579, 0.7581], ["Al", 0.1753, 0.4303, 0.5835], ["O", 0.6221, 0.1147, 0.869], ["Al", 0.6332, 0.1404, 0.9253], ["O", 0.612, 0.2263, 0.6451], ["Al", 0.8073, 0.5693, 0.8349], ["O", 0.5373, 0.542, 0.8232], ["Al", 0.0567, 0.6103, 0.8468], ["O", 0.0858, 0.6022, 0.4809], ["Al", 0.6435, 0.7947, 0.6357], ["Si", 0.0916, 0.642, 0.5306], ["O", 0.51, 0.3176, 0.8497], ["O", 0.5746, 0.9313, 0.5154], ["O", 0.5497, 0.6709, 0.75], ["Al", 0.067, 0.1441, 0.9321], ["Al", 0.7296, 0.034, 0.8456], ["O", 0.9941, 0.5015, 0.6944], ["O", 0.7164, 0.5179, 0.5517], ["O", 0.8608, 0.1035, 0.8543], ["Si", 0.8025, 0.235, 0.5478], ["O", 0.7231, 0.0517, 0.7884], ["O", 0.2129, 0.8478, 0.5808], ["Al", 0.471, 0.3464, 0.9137], ["O", 0.455, 0.1812, 0.9107], ["O", 0.7457, 0.0193, 0.933], ["Si", 0.3001, 0.3539, 0.6634], ["O", 0.1179, 0.0174, 0.8398], ["O", 0.8341, 0.3704, 0.7302], ["Al", 0.6927, 0.6671, 0.9362], ["O", 0.1458, 0.0107, 0.6262], ["Al", 0.9102, 0.244, 0.8647], ["O", 0.2879, 0.7531, 0.7959], ["O", 0.7602, 0.7158, 0.8273], ["O", 0.8938, 0.9189, 0.7923], ["O", 0.7685, 0.1106, 0.5322], ["Al", 0.6366, 0.1685, 0.7771], ["O", 0.3096, 0.209, 0.5034], ["O", 0.9876, 0.9163, 0.6722], ["O", 0.6435, 0.4946, 0.4782], ["O", 0.3379, 0.7397, 0.7219], ["O", 0.2018, 0.0544, 0.5487], ["Si", 0.6073, 0.6046, 0.5557], ["O", 0.9201, 0.6027, 0.8696], ["O", 0.1566, 0.0935, 0.4694], ["Al", 0.9915, 0.0234, 0.8679], ["O", 0.2267, 0.5673, 0.9421], ["O", 0.6077, 0.6982, 0.5166], ["O", 0.4695, 0.5591, 0.6562], ["O", 0.3653, 0.6254, 0.8687], ["O", 0.3962, 0.1427, 0.7209], ["Al", 0.7047, 0.4133, 0.9065], ["O", 0.9434, 0.9299, 0.5796], ["Al", 0.4822, 0.1704, 0.8533], ["Al", 0.6306, 0.0616, 0.5313], ["O", 0.4431, 0.909, 0.7509], ["Si", 0.3647, 0.3288, 0.5238], ["Si", 0.5346, 0.4429, 0.6614], ["O", 0.8035, 0.836, 0.5222], ["O", 0.3684, 0.55, 0.7688], ["O", 0.3037, 0.4309, 0.6198], ["O", 0.3346, 0.4051, 0.9009], ["Al", 0.8948, 0.8066, 0.8268], ["Si", 0.4982, 0.0136, 0.6115], ["Si", 0.2203, 0.0939, 0.823], ["Si", 0.8279, 0.9941, 0.7578], ["O", 0.2984, 0.6522, 0.5989], ["O", 0.8824, 0.8906, 0.9828], ["O", 0.9339, 0.7344, 0.7226], ["O", 0.8585, 0.3552, 0.6454], ["Al", 0.8626, 0.8273, 0.6905], ["O", 0.5559, 0.1064, 0.5774], ["O", 0.6966, 0.2987, 0.792], ["Si", 0.933, 0.8621, 0.5363], ["O", 0.6013, 0.1348, 0.98], ["Al", 0.5574, 0.816, 0.5514], ["O", 0.5824, 0.1218, 0.4831], ["O", 0.6177, 0.2161, 0.7261], ["O", 0.6422, 0.6489, 0.9864], ["Al", 0.9854, 0.1414, 0.698], ["O", 0.5545, 0.4812, 0.9101], ["Al", 0.3332, 0.0933, 0.9142], ["O", 0.1347, 0.851, 0.7423], ["Al", 0.9751, 0.264, 0.6156], ["Al", 0.8666, 0.9114, 0.9275], ["Al", 0.6066, 0.3979, 0.8204], ["O", 0.0707, 0.4095, 0.7676], ["O", 0.9272, 0.2501, 0.5645], ["O", 0.7177, 0.4599, 0.853], ["O", 0.2808, 0.0221, 0.7836], ["Al", 0.111, 0.3474, 0.8167], ["O", 0.3664, 0.0011, 0.5983], ["O", 0.0413, 0.1974, 0.8827], ["O", 0.9941, 0.9347, 0.5], ["O", 0.2363, 0.4241, 0.6987], ["O", 0.461, 0.2973, 0.5562], ["O", 0.2567, 0.3951, 0.5404], ["O", 0.029, 0.7077, 0.9544], ["O", 0.547, 0.7998, 0.6744], ["O", 0.5831, 0.4104, 0.6152], ["O", 0.4133, 0.7928, 0.548], ["O", 0.431, 0.34, 0.9713], ["O", 0.3529, 0.8651, 0.8777], ["Al", 0.5159, 0.1836, 0.6855], ["Al", 0.9135, 0.6145, 0.9258], ["Al", 0.287, 0.8799, 0.7475], ["O", 0.1904, 0.2243, 0.8105], ["Al", 0.3642, 0.8427, 0.9302], ["O", 0.8627, 0.3693, 0.9943], ["O", 0.5773, 0.9036, 0.5997], ["Al", 0.0454, 0.7343, 0.7547], ["O", 0.485, 0.547, 0.5619], ["Si", 0.7498, 0.4613, 0.5071], ["Si", 0.1586, 0.6886, 0.935], ["O", 0.5728, 0.4428, 0.7617], ["O", 0.0101, 0.285, 0.6956], ["O", 0.7701, 0.5323, 0.9354], ["O", 0.9189, 0.8841, 0.873], ["O", 0.8651, 0.528, 0.7898], ["O", 0.9912, 0.0165, 0.9243], ["O", 0.0129, 0.2498, 0.964], ["Al", 0.9947, 0.9905, 0.6236], ["Al", 0.5072, 0.5823, 0.8754], ["O", 0.3724, 0.9831, 0.9487], ["O", 0.2215, 0.7012, 0.5235], ["O", 0.6879, 0.8979, 0.857], ["O", 0.0145, 0.7174, 0.8095], ["O", 0.6566, 0.421, 0.6854], ["Al", 0.1207, 0.9386, 0.6972], ["Al", 0.1196, 0.4805, 0.7228], ["Si", 0.2336, 0.9801, 0.5897], ["Al", 0.4896, 0.7842, 0.7213], ["Si", 0.258, 0.0788, 0.5044], ["Al", 0.9321, 0.3705, 0.9448], ["O", 0.4105, 0.3864, 0.4807], ["O", 0.7838, 0.7972, 0.6474], ["O", 0.4424, 0.3435, 0.6771], ["O", 0.6316, 0.2936, 0.9249], ["Al", 0.2563, 0.5225, 0.8869], ["O", 0.9524, 0.1295, 0.6418], ["Si", 0.5075, 0.5615, 0.7735], ["O", 0.0955, 0.5448, 0.5641], ["Al", 0.919, 0.4007, 0.7769], ["Al", 0.7106, 0.3393, 0.6365], ["O", 0.8439, 0.328, 0.9029]]}, "definitions": "The barrier for holes is the channel's valence edge less the insulator's, and that for electrons is the insulator's conduction edge less the channel's. By our own rule, the glass's valence edge passes over one filled level for every 20 anions, which in oxides usually puts it 0.2 to 0.7 eV under the highest, and with nitrogen can put it further. Its conduction edge passes over up to as many empty levels that are spread over fewer than ten atoms.", "run_times": ["r²SCAN and HSE06 on the channel's crystal in our DFT code (8 atoms): 322 s on 16 vCPUs (Intel Xeon).", "melt, quench and vibrations of the glass with PET-MAD, 6 runs (122 atoms): 1,939 to 2,261 s each on 4 vCPUs (AMD EPYC, Intel Xeon).", "r²SCAN relaxation of the glass in our DFT code, 6 runs (122 atoms): 97 to 336 s each on 16 vCPUs (AMD EPYC, Intel Xeon).", "levels of the glass in our DFT code, once with HSE06 and twice with dielectric-dependent PBE0, 6 runs (122 atoms): 254 to 381 s each on 16 vCPUs (Intel Xeon).", "melt and quench of the insulator on the channel with PET-MAD, 10 runs (267 atoms): 872 to 1,167 s each on 16 vCPUs (AMD EPYC, Intel Xeon).", "r²SCAN relaxation of the stack in our DFT code, 10 runs (267 atoms): 198 to 991 s each on 16 vCPUs (AMD EPYC, Intel Xeon)."]}